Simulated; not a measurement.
{"formula": "Ta2Ni2Pt", "space_group": "P4/mbm", "property": "optical response and colour of a metal", "method": {"name": "r²SCAN", "program": "dft", "known_error": "In our tests on 21 metals, its reflectance near 633 nm missed the measured one by 4 percentage points in the median, but by 19 to 28 in copper, TiN and AuAl₂, and in an earlier test by 38 in VN."}, "notes": ["The spectrum is that of independent particles, without local fields or spin–orbit coupling. The free electrons' damping isn't calculated, but taken as 0.1 eV. The transitions between bands are smeared by 0.1 eV, and their lifetimes, which would smooth peaks and dips, are left out.", "A reflectance is a flat surface's at normal incidence, and the colour is that of its mirror reflection in daylight. They and ε are means over polarisations. The film is free-standing and has that mean ε, and the sunlight is AM1.5G. The sphere is far smaller than the wavelength, and a value for a range is a mean over photon energy. The dip is the lowest clear local minimum from 390 to 750 nm, and its place is only rough.", "The lowest plasmon is taken as the first energy at which ε₁ rises through zero with an ε₂ under 2, or under 5 if that zero is sharp. The strongest peak of energy loss can lie far higher. Over 8 eV ε₁ often grazes zero, so the plasmon can be many eV wide, and another zero could have counted. Its energy hasn't been tested against measurement."], "values": {"unscreened_plasma_energy_of_free_electrons_eV": 3.93, "least_unscreened_plasma_energy_over_polarisations_eV": 2.67, "polarisation_of_plasmon_and_onset": "along c", "lowest_plasmon_eV": 11.61, "interband_onset_eV": null, "reflectance_percent": {"450 nm": 53, "550 nm": 47, "633 nm": 46, "650 nm": 46}, "permittivity_at_633_nm": {"ε1": 13, "ε2": 19}, "dip_in_reflectance": {"wavelength_nm": 650, "reflectance_percent": 46}, "interband_ε2": {"0.5 eV": 37, "0.75 eV": 26, "1 eV": 24, "1.25 eV": 24, "1.5 eV": 19, "2 eV": 19, "3 eV": 23, "5 eV": 12}, "colour_CIELAB": {"L*": 75, "a*": 2, "b*": -5, "C*": 6}, "sunlight_absorbed_by_an_opaque_piece_percent": 46, "daylight_through_a_10_nm_film_percent": 22, "width_of_hyperbolic_range_eV": 0.0, "absorption_of_a_small_sphere_in_water_um2_per_um3": {"400 to 700 nm": 8.6, "700 to 1350 nm": 4.8}, "mean_interband_ε2_from_800_to_2500_nm": 25}, "structure": {"cell": {"a": 6.627, "c": 3.246}, "sites": [["Ta", "4g", 0.1738, 0.6738, 0], ["Ni", "4h", 0.3737, 0.8737, 0.5], ["Pt", "2b", 0, 0, 0.5]], "relaxed_in": "r²SCAN", "starting_structure": "a calculated one from the Alexandria database"}, "ground_state": {"method": "r²SCAN", "program": "dft", "energy_above_hull_meV_per_atom": 23, "magnetic_order": "none"}, "notes_on_the_results": {"notes": ["The free electrons' plasma energy is 3.93 eV (2.7 across c and 5.7 along c). The plasmon is given for light polarised along c, where the crystal conducts best. That polarisation's ε₁ first rises through zero at 1.82 eV, but with an ε₂ of 10 that is too damped to count as a plasmon. The lowest zero that is sharp, or has little loss, is the plasmon at 11.61 eV.", "Up to 8 eV, the mean ε₂ of the transitions between bands has a local peak of 26 at 2.8 eV. For light polarised along c, the ε₂ of the transitions between bands is already over 1 at 0.3 eV, the lowest energy that is looked at, so no onset is given. A clear window, in which it stays under 1 just above the plasmon, is looked for only where the plasmon lies under 5 eV.", "At 633 nm, by axis, ε is 16 + 24i across c and 5.3 + 9.5i along c. Depending on the polarisation, it reflects 52% across c and 35% along c, a contrast of 17 points.", "Between 0.5 and 5 eV, a small sphere of it in water absorbs with its most prominent peak at 1.82 eV, where its cross-section for each volume is 8.7 μm² per μm³ and ε is −0.15 + 10i for the polarisation that absorbs most. By 5 eV that cross-section has risen further, to 43. The sphere's plasmon needs ε₁ near −3.5 and a small ε₂.", "From 0.56 eV to 1.82 eV, ε₁ is negative for one polarisation and positive for another. But to count as hyperbolic it has to be larger in size than ε₂ in both, and no such range is 0.05 eV wide. Within that stretch it comes nearest at 0.88 eV, where ε is 21 + 21i across c and −41 + 30i along c."]}, "run_times": {"this_property": ["r²SCAN single point with independent-particle optics (10 atoms, 400 k-points, 200-point k-mesh for the optics, 179 bands, k·p interpolation between the k-points): 92 s on 4 vCPUs (AMD EPYC)."]}}